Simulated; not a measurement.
{"formula": "Co3(PO4)2", "space_group": "P2_1/c", "property": "electronic permittivity and Born charges", "method": {"name": "HSE06 perturbation theory, with the ions held, on the structure from r²SCAN+U (U = 2.3 eV on Co), in its magnetic order", "program": "dft", "known_error": "In our tests of HSE06 on 15 magnetic insulators, beside four in which it gave no value or didn't finish, the electronic permittivity was typically 6% from the measured one, and no crystal's mean error was much over 10%, except in two compounds of Eu, whose values were 20 and 51% too high."}, "notes": ["The indices and the reflectance, at normal incidence, hold well below the gap and above the vibrations, and the polarisability is by Clausius and Mossotti's relation. A single permittivity is a mean over directions, and the single index and the reflectance follow from the mean electronic permittivity. The principal indices are listed lowest first, and the birefringence is their spread.", "Tensors have x along a and y in the plane of a and b, and a Born tensor is that of the atom at its site's listed position, with a row for each direction of the field. An element's sites are numbered in the structure's order.", "The structure's stability wasn't tested in HSE06.", "The remaining notes are on the crystal's structure and ground state.", "In our tests on oxides, the gap in r²SCAN with a U missed measured ones by 0.5 eV on average, and was about as often too wide as too narrow.", "r²SCAN+U can choose the wrong magnetic order, or give one to a crystal that really has none."], "values": {"electronic_permittivity": 2.87, "refractive_index": 1.69, "principal_refractive_indices": [1.663, 1.703, 1.717], "birefringence": 0.053, "reflectance_below_the_gap": 0.066, "electronic_polarisability_Å3_per_formula_unit": 14.7, "electronic_permittivity_tensor": [[2.92, 0, -0.07], [0, 2.9, 0], [-0.07, 0, 2.8]], "born_charges_e": [{"site": "Co1", "mean": 2.4, "tensor": [[2.21, 0.18, -0.03], [-0.09, 2.66, -0.18], [-0.16, 0.18, 2.33]]}, {"site": "Co2", "mean": 2.13, "tensor": [[2.19, 0, -0.23], [-0.26, 2.29, 0.04], [-0.19, 0.08, 1.91]]}, {"site": "P", "mean": 3.68, "tensor": [[4.09, -0.25, 0.05], [-0.14, 3.3, 0.32], [0.16, 0.29, 3.65]]}, {"site": "O1", "mean": -1.7, "tensor": [[-1.6, -0.31, 0.21], [-0.46, -1.98, -0.45], [0.16, -0.43, -1.53]]}, {"site": "O2", "mean": -1.79, "tensor": [[-1.05, -0.17, -0.02], [-0.26, -2.01, -0.61], [-0.06, -0.6, -2.32]]}, {"site": "O3", "mean": -1.72, "tensor": [[-2.03, -0.13, 0.62], [-0.17, -1.51, 0.27], [0.61, 0.3, -1.61]]}, {"site": "O4", "mean": -1.8, "tensor": [[-2.71, 0.07, -0.6], [0.17, -1.43, -0.06], [-0.61, -0.11, -1.27]]}]}, "structure": {"cell": {"a": 5.064, "b": 8.371, "c": 8.798, "beta": 120.79}, "sites": [["Co", "2a", 0, 0, 0], ["Co", "4e", 0.0195, 0.1395, 0.6147], ["P", "4e", 0.3425, 0.6944, 0.3027], ["O", "4e", 0.1955, 0.6371, 0.7441], ["O", "4e", 0.1889, 0.5795, 0.1431], ["O", "4e", 0.2767, 0.6432, 0.4472], ["O", "4e", 0.3102, 0.1951, 0.1267]], "relaxed_in": "r²SCAN+U (U = 2.3 eV on Co)", "starting_structure": "a measured one from the Crystallography Open Database"}, "ground_state": {"method": "r²SCAN+U", "program": "dft", "energy_above_hull_meV_per_atom": 0, "magnetic_order": "antiferromagnetic"}, "run_times": {"this_property": ["HSE06 single point (52 atoms, 6 k-points, spin-polarised): 22 min on 16 vCPUs (AMD EPYC).", "HSE06 DFPT permittivity and Born charges with their ground state (52 atoms, 6 k-points, spin-polarised): 65 min on 32 vCPUs (AMD EPYC).", "Together these used 41 vCPU-hours."]}}